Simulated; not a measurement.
{"material": "amorphous TiO₂", "defect": "Al in place of Ti", "method": "These results are calculated by density functional theory, in the hybrid HSE06 unless a key names another functional. The film is modelled by 6 periodic cells, with no surface, which were chosen from 8 for a low energy and a wide gap. First the learned potential PET-MAD-S 1.6 quenched them from the melt at about 50 K/ps, with springs to keep hot anions from pairing. r²SCAN then aged each by keeping whichever of over 100 local disturbances lowered it, and r²SCAN+rVV10 relaxed it to zero stress. Plain r²SCAN then relaxed its atoms once more. Each site is a random Ti atom of a cell. The film only relaxes about the defect, and isn't melted or annealed with it, so an impurity that was there during growth may be bonded otherwise. Our plane-wave PAW DFT code relaxed each charge at fixed volume and spin, first in r²SCAN (500 eV) from distorted starts and from the neighbouring charges' structures, and then in HSE06 (450 eV) from the best of those, at Γ. Spin–orbit coupling and zero-point motion are left out. Charged cells have Kumagai and Oba's correction, and vertical levels that of Gake et al., both in our own code, with the film's dielectric constants from perturbation theory in r²SCAN, at Γ in one to three of its cells.", "known_error": "In our tests, mostly on vacancies, H and main-group guests in oxides and nitrides, a site's thermodynamic level in HSE06 moved by 0.05 eV in VASP at the same structures (root mean square), by 0.2 in a cell four times as large, and by 0.2 with 60% more starts, which moved a mean of six sites by 0.1. Most hardly moved, and a few by 1 eV or more. Those starts moved HSE06's vertical levels by 0.4 eV, and formation energies in both HSE06 and r²SCAN by 0.2, apart from two sites in Si₃N₄. Where we compared them, HSE06's gaps of such cells lay from about 1.5 eV under measured ones (SiO₂ and AlN) to about 1 over (Nb₂O₅), so whether a level near an edge is in a real film's gap isn't settled.", "check_against_measurements": "In HSE06, eleven vertical levels in amorphous oxides were 0.9 eV from measured absorption, photoemission and detrapping energies (root mean square), which misses our bar of 0.6, though an absorption also has the attraction that these leave out. The error in a change was 1.2 eV, against 2.1 for predicting none. HSE06's thermodynamic levels in two silicate glasses failed against redox potentials in melts: under 80% of pairs were in order, and changes were worse than predicting none. A melt compensates each charge and these cells don't, and the errors follow the defect's charge, by about 1 eV for each unit.", "definitions": "A level is the Fermi level at which two relaxed charges are equal in energy, whatever barrier lies between them. A vertical level keeps the atoms of its first charge, and has no attraction between electron and hole. Each method's edges are its own highest filled and lowest empty levels of the same cell with nothing added. They can be tail states, and they and the film's own traps can lie on the miscoordinated atoms that a fast quench leaves. U is the level at which a charge gains an electron less that at which it loses one. It is given only at sites where every carrier is on or beside the defect, and the spin on the Al changes in both steps with no bond between anions made or broken, so its mean needn't be the difference of the mean levels. A carrier counts as spread if under about half of it lies in a sphere of 15 atoms' volume. So small a cell can't hold a shallow, hydrogen-like state. A state with no unpaired electron is spin-restricted. Each method has its own state of each charge, which is the lowest that it found, except that one with a spread carrier has to be 0.7 eV lower to count, and one with a carrier trapped elsewhere 0.5 eV. Charges that weren't tried can be lower, as the film itself can trap further carriers. A bond is any contact within 0.45 Å of the covalent radii's sum that no third atom bridges at over 80°. Formation energies have the Fermi level at the method's own valence edge, and exchange atoms with fcc Al and ω-Ti. They leave out what the glass itself gained, where undoing the defect shows a gain. If the Al held all the change, its formal valence would be the charge plus 4. An atom's spin or share is that in its Voronoi cell.", "charges_tried": ["0", "−1"], "site": "2 of 6", "place_angstrom": [9.19, 2.19, 3.0], "bonds_of_the_Ti_that_was_there_in_r2scan": "O at 1.94, O at 1.96, O at 1.97, O at 1.99, O at 2.03, O at 2.06, O at 2.22 Å", "the_host_cells_atoms_by_number_of_bonds_in_r2scan": {"O": {"2": 16, "3": 46, "4": 10}, "Ti": {"5": 8, "6": 26, "7": 2}}, "structure_before_relaxing_made_from_the_r2scan_host": {"lattice_angstrom": [[10.793, -0.065, -0.27], [-0.067, 10.968, -0.284], [-0.276, -0.288, 10.715]], "positions_angstrom": {"O1": [7.68, 6.9, 1.8], "O2": [7.91, 8.21, 5.47], "O3": [10.62, 1.47, -0.19], "O4": [2.48, 8.18, 9.56], "O5": [7.06, 0.1, 5.81], "O6": [9.34, 9.24, 10.44], "O7": [0.48, 2.34, 2.52], "O8": [8.64, 2.74, 4.87], "O9": [9.69, 10.28, 5.7], "O10": [10.11, 0.92, 4.14], "O11": [2.57, 9.88, 7.36], "O12": [8.84, 8.46, 7.78], "O13": [8.07, 4.98, 10.7], "O14": [4.33, 8.24, 6.93], "O15": [4.32, 9.82, 9.29], "O16": [4.97, 2.05, 4.67], "O17": [9.86, 8.01, 3.84], "O18": [8.25, 10.81, 8.24], "O19": [2.88, 0.3, 4.16], "O20": [3.62, 3.24, 7.32], "O21": [2.43, 6.11, 8.13], "O22": [8.29, 9.58, 2.93], "O23": [10.29, 6.23, 5.7], "O24": [3.7, 8.66, 4.06], "O25": [3.19, 6.56, 1.28], "O26": [7.42, 1.4, 3.32], "O27": [0.3, 3.58, 5.52], "O28": [8.16, 3.48, 1.76], "O29": [2.38, 2.29, 10.95], "O30": [8.43, 4.74, 6.47], "O31": [6.6, 2.62, 6.76], "O32": [1.12, 6.57, 0.01], "O33": [5.7, 4.17, 8.3], "O34": [7.05, 7.51, 9.61], "O35": [1.03, 5.68, 3.93], "O36": [1.36, 1.11, 6.26], "O37": [6.39, 9.19, 7.71], "O38": [5.96, 7.65, 3.84], "O39": [5.81, 10.2, 2.46], "O40": [5.01, 2.38, 9.98], "O41": [9.69, 2.17, 7.36], "O42": [9.18, 0.67, 1.75], "O43": [7.97, 2.4, 9.58], "O44": [7.0, 10.34, -0.1], "O45": [4.77, 6.48, 9.31], "O46": [5.75, 0.61, 8.55], "O47": [2.72, 3.16, 4.46], "O48": [0.59, 8.34, 7.14], "O49": [8.39, 5.83, 3.86], "O50": [1.73, 4.38, 1.92], "O51": [5.93, 4.85, 0.42], "O52": [4.22, 0.58, 0.74], "O53": [0.42, 10.17, 2.49], "O54": [2.4, 7.18, 5.72], "O55": [1.58, -0.3, 0.36], "O56": [0.13, 0.1, 8.54], "O57": [4.55, 3.57, 2.22], "O58": [5.46, 7.79, 1.02], "O59": [10.3, 5.99, 1.4], "O60": [1.02, 9.45, 4.84], "O61": [9.71, 6.04, 8.53], "O62": [3.93, 5.65, 4.1], "O63": [3.25, 9.34, 1.69], "O64": [4.84, 5.87, 6.65], "O65": [3.21, 4.57, 9.9], "O66": [4.19, 0.79, 6.79], "O67": [9.92, 4.03, 3.16], "O68": [1.45, 7.81, 3.03], "O69": [10.62, 3.69, 10.07], "O70": [6.11, 4.32, 4.86], "O71": [7.11, 6.44, 7.26], "O72": [6.73, 1.64, 0.95], "Ti73": [6.8, 1.71, 5.08], "Ti74": [9.37, 1.26, 8.88], "Ti75": [3.12, 1.49, 5.43], "Ti76": [2.88, 6.72, -0.52], "Ti77": [1.0, 2.9, 0.78], "Ti78": [0.69, 7.38, 4.84], "Ti79": [9.46, 4.66, 4.98], "Ti80": [4.55, 10.14, 7.52], "Ti81": [5.34, 11.38, 10.14], "Ti82": [0.75, 10.3, 6.89], "Ti83": [3.88, 4.9, 8.06], "Ti84": [4.17, 7.09, 5.09], "Ti85": [10.0, 9.93, 3.7], "Ti86": [7.85, 7.73, 3.62], "Ti87": [5.73, 7.37, 8.01], "Ti88": [4.15, 3.65, 0.41], "Ti89": [4.51, 3.84, 3.96], "Ti90": [1.5, 6.31, 1.97], "Ti91": [8.02, 9.75, 6.44], "Ti92": [6.54, 4.63, 6.6], "Ti93": [3.15, 10.07, -0.01], "Ti94": [9.02, 6.75, 7.08], "Ti95": [10.62, 10.78, 0.53], "Ti96": [1.13, 3.84, 3.64], "Ti97": [7.22, 3.37, 0.14], "Ti98": [9.9, 5.3, 10.18], "Ti99": [4.94, 8.68, 2.54], "Ti100": [7.38, 0.04, 2.01], "Ti101": [5.18, 2.3, 7.91], "Ti102": [2.29, 7.95, 7.55], "Ti103": [6.54, 6.63, 0.21], "Ti104": [10.45, 1.89, 5.76], "Ti105": [2.18, 9.62, 3.31], "Ti106": [7.88, 9.18, 9.34], "Ti107": [8.73, 5.3, 2.02], "Al108": [9.19, 2.19, 3.0]}}, "gap_in_hse06_ev": 4.27, "gap_in_r2scan_ev": 3.01, "levels": [{"charges": "0/−1", "above_valence_edge_in_hse06_ev": 1.05, "below_conduction_edge_in_hse06_ev": 3.22, "above_valence_edge_in_r2scan_ev": 0.39, "notes_on_hse06": ["Here the spin changes on the atoms beside the Al, and hardly on the Al itself."]}], "vertical_levels": [{"from_charge": "0", "to_charge": "−1", "above_valence_edge_in_hse06_ev": 3.11, "below_conduction_edge_in_hse06_ev": 1.16}], "states_in_hse06": [{"charge": "0", "unpaired_electrons": 1, "carriers": "on or beside the defect", "lowest_of_the_charges_tried_at_fermi_levels": "below 1.05 eV", "formation_energy_in_r2scan_ev": 2.98, "bonds_of_the_added_Al": "O at 1.84, O at 1.84, O at 1.86, O at 1.88, O at 1.94, O at 2.30 Å", "atoms_with_most_spin": [{"atom": "O8", "spin": 0.72, "from_the_added_atom_angstrom": 2.3, "bonds": "Ti at 2.03, Ti at 2.05, Al at 2.30 Å"}, {"atom": "O10", "spin": 0.25, "from_the_added_atom_angstrom": 1.9, "bonds": "Al at 1.88, Ti at 1.94, Ti at 2.07 Å"}], "other_minima": [{"uncorrected_energy_over_this_in_hse06_ev": -0.15, "unpaired_electrons": 1, "carriers": "some trapped elsewhere in the film"}, {"uncorrected_energy_over_this_in_hse06_ev": 0.08, "unpaired_electrons": 1}], "unpaired_electrons_tried_in_either_method": [1], "starts": {"HSE06": 4, "r²SCAN": 10}, "largest_force_ev_per_angstrom": 0.041, "relaxed_positions_of_atoms_that_moved_over_0.15_angstrom": {"O5": [6.9, -0.11, 5.83], "O7": [0.84, 2.2, 2.48], "O8": [8.54, 2.31, 5.2], "O10": [9.97, 1.09, 4.1], "O23": [10.3, 6.38, 5.75], "O30": [8.48, 4.67, 6.2], "O35": [0.76, 5.64, 3.96], "O38": [6.09, 7.72, 3.74], "O41": [9.81, 2.23, 7.48], "O48": [0.63, 8.44, 7.35], "O49": [8.52, 5.87, 3.77], "O67": [9.86, 3.78, 3.19], "Ti73": [6.67, 1.49, 5.1], "Ti79": [9.7, 4.83, 4.91], "Ti84": [4.01, 7.08, 5.18], "Ti96": [1.06, 3.63, 3.58], "Al108": [8.96, 2.17, 2.94]}}, {"charge": "−1", "unpaired_electrons": 0, "lowest_of_the_charges_tried_at_fermi_levels": "above 1.05 eV", "formation_energy_in_r2scan_ev": 3.37, "correction_included_in_hse06_ev": 0.14, "bonds_of_the_added_Al": "O at 1.84, O at 1.89, O at 1.90, O at 1.92, O at 1.95, O at 1.98 Å", "unpaired_electrons_tried_in_either_method": [0], "starts": {"HSE06": 2, "r²SCAN": 7}, "largest_force_ev_per_angstrom": 0.019, "relaxed_positions_of_atoms_that_moved_over_0.15_angstrom": {"O6": [9.37, 9.4, 10.49], "O7": [0.96, 2.14, 2.43], "O8": [8.48, 2.83, 4.83], "O13": [8.15, 4.81, 10.7], "O20": [3.6, 3.28, 7.47], "O26": [7.31, 1.29, 3.37], "O28": [7.97, 3.48, 1.88], "O29": [2.53, 2.35, 10.84], "O38": [6.11, 7.67, 3.68], "O42": [9.18, 0.83, 1.78], "O48": [0.59, 8.43, 7.4], "O49": [8.49, 5.77, 3.77], "O54": [2.24, 7.17, 5.81], "O55": [1.61, -0.21, 0.49], "O67": [9.95, 3.76, 3.02], "Ti77": [1.19, 2.85, 0.72], "Ti78": [0.62, 7.23, 4.73], "Ti84": [3.94, 7.07, 5.22], "Ti88": [4.28, 3.75, 0.43], "Ti95": [10.6, 10.95, 0.64], "Ti96": [1.08, 3.62, 3.52], "Ti102": [2.26, 8.01, 7.69], "Al108": [8.89, 2.19, 3.07]}}]}